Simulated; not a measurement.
{"material": "amorphous SiO₂/largely crystalline HfO₂ with an oxide layer of 75% Pb and 25% Ta", "family": "dipole layers between amorphous silica and largely crystalline hafnia", "design": {"dopant": "Pb", "codopant": "Ta", "share": 25}, "added_cations_1e14_per_cm2": {"Pb": 5.44, "Ta": 1.81}, "method": "Learned potentials made this structure. NEP89 quenched the two films, and PET-MAD relaxed them, and then, with every mass set to 25 u, melted the middle of the stack at 5000 K, held it at 3200 K for 4.5 ps, cooled it to 1400 K in 9 ps and then to 100 K, and relaxed it. r²SCAN at 500 eV (PAW, Γ point, dipole correction) then relaxed it for up to 12 steps, towards 0.12 eV/Å. Atoms tagged 0 stayed where the potentials put them, and those tagged 2 moved as one body. The undoped stacks' and crystalline oxides' values were calculated beforehand in the DFT code, with the same PAW files. A threshold shift is the vacuum step of a blank, which is the same stack with a layer of HfO₂, less this stack's.", "check_against_measurements": "This method missed its check: for six elements, differences between mean shifts were 0.32 V off, where 0.25 was allowed and predicting no change gives 0.44. That supports a large change's direction, and not its size. The other quantities are unchecked. No measured shift was compared for Pb.", "limits": "There is no silicon channel, gate metal or fixed charge, and the layer was put at the interface by hand. The potentials have no explicit long-range electrostatics. PET-MAD's energies favour large dipoles more than r²SCAN's do, so it probably exaggerates differences between layers. The slab's free faces can set its gap. The melt's height is fixed by an assumed volume for each oxide, which the added thickness mostly repeats.", "note": "This is one small glass. Its step scatters from glass to glass by 0.6 to 1.2 V, depending on the layer, so only the mean of many is a prediction. A state's shares are as the DFT code divides it among the atoms, and another division would give other shares.", "zero_of_the_shifts": "The blank only adds HfO₂ to HfO₂, which should shift nothing, yet its vacuum step lies 0.26 ± 0.05 V from that of the stack with no layer, for an unknown cause. So the zero of these shifts is unsure by about that much, and those from the blank were mostly more negative than the measured ones.", "threshold_shift_of_all_cells_V": {"mean": -0.718, "standard_error": 0.073, "cells": 128, "mean_from_the_stack_with_no_layer": -0.453}, "r2SCAN": {"vacuum_step_hafnia_less_silica_eV": -3.356, "slab_gap_eV": 1.037, "highest_filled_state_shares": {"O": 0.93, "Si": 0.07, "Hf": 0.0, "Ta": 0.0, "Pb": 0.0}, "lowest_empty_state_shares": {"O": 0.35, "Si": 0.0, "Hf": 0.05, "Ta": 0.17, "Pb": 0.42}, "threshold_shift_V": 1.532, "largest_force_left_eV_per_angstrom": 0.431, "dopants": {"Pb": {"effective_coordination_number": 3.1, "oxygen_bond_angstrom": 2.327, "share_of_its_oxygens_on_Si": 0.32, "share_of_its_oxygens_on_Hf": 0.68}, "Ta": {"effective_coordination_number": 4.8, "oxygen_bond_angstrom": 1.924, "share_of_its_oxygens_on_Si": 0.0, "share_of_its_oxygens_on_Hf": 0.9}}, "Si_O_Si_bridges": 44, "oxygens_on_one_Si": 8, "O_O_bonds": 0}, "structure_from_the_learned_potentials": {"cell_angstrom": [10.5, 10.5, 30.0], "elements": "O Si O O O O O O Si Si O O O Si O O O Si O O Si O O O Si Si O Si Si Si Si O O O O O O Si Si O Si O Si O O O O O Si Si O O O Si O O O Si O O Si O Si O O Si Si O O O O O Hf O O O Hf O O O O O O O O O Hf O Hf O O O O O O O Hf O O O O O Hf O Hf O O O Hf O Hf Hf Hf O O O Hf O Hf Hf O O O Hf Hf O Hf O Hf O O Hf O O O Hf O Hf Hf Hf O Hf O O Ta O Pb O Pb Ta Pb O O Pb O O Pb Pb O O O O O", "tags": "1100001100011111010100011011000110001000100101011100010010010101011010002121112222112222121221221112211112122222121211112112212221221111121221111111111111111111111", "positions_angstrom": [[0.014, 4.242, 12.191], [0.819, 1.152, 9.5], [7.84, 9.416, 5.875], [8.157, 5.403, 7.665], [1.144, 0.239, 6.122], [3.814, 4.537, 5.863], [6.597, 8.772, 10.561], [7.912, 1.277, 7.5], [5.002, 1.686, 6.398], [2.759, 5.348, 6.825], [5.724, 2.92, 5.652], [4.526, 0.779, 14.145], [4.311, 9.886, 9.939], [4.435, 9.786, 13.577], [7.816, 4.631, 12.298], [6.534, 6.962, 12.577], [7.448, 3.324, 9.173], [9.259, 5.087, 11.632], [1.737, 1.59, 8.244], [3.277, 9.66, 12.352], [8.158, 5.497, 6.037], [0.932, 2.723, 5.924], [3.029, 6.828, 6.244], [9.215, 5.029, 10.034], [9.769, 8.171, 11.932], [9.995, 9.21, 8.928], [9.881, 8.543, 10.378], [1.286, 3.258, 11.792], [6.322, 9.556, 6.441], [4.019, 7.942, 6.859], [8.679, 4.283, 8.715], [4.878, 5.498, 10.302], [8.407, 8.878, 12.5], [1.177, 5.092, 6.724], [6.14, 9.698, 8.059], [0.122, 8.522, 5.879], [1.482, 2.308, 13.053], [4.744, 5.787, 8.721], [5.435, 4.437, 6.106], [9.903, 0.354, 8.977], [6.58, 5.415, 13.096], [5.652, 0.36, 5.781], [0.051, 3.935, 6.502], [3.826, 1.548, 11.327], [9.838, 3.474, 7.897], [6.591, 0.891, 9.967], [8.956, 8.503, 7.915], [1.739, 0.108, 10.401], [3.258, 0.105, 10.939], [6.941, 1.856, 8.567], [4.578, 7.365, 8.296], [5.369, 8.294, 6.028], [9.338, 4.465, 5.548], [6.877, 8.48, 12.13], [8.583, 6.984, 5.637], [2.973, 9.179, 6.769], [0.699, 2.464, 10.47], [1.333, 9.26, 6.726], [5.412, 1.902, 7.943], [2.656, 4.191, 11.503], [9.041, 8.372, 6.293], [5.924, 9.494, 12.98], [1.845, 1.586, 6.624], [0.628, 8.488, 12.724], [5.596, 4.886, 7.668], [3.897, 5.253, 11.608], [5.901, 9.916, 9.612], [3.397, 1.702, 6.215], [9.496, 6.594, 12.118], [3.217, 5.222, 8.408], [0.969, 8.95, 8.282], [6.674, 5.241, 5.408], [6.522, 7.812, 24.166], [1.798, 4.495, 18.772], [10.478, 6.073, 24.54], [1.714, 7.851, 18.964], [8.083, 9.606, 19.251], [9.401, 2.576, 20.944], [2.42, 9.57, 24.587], [5.225, 9.561, 24.536], [2.739, 4.314, 22.763], [0.019, 4.325, 22.576], [4.221, 7.936, 18.895], [8.248, 10.06, 17.13], [2.421, 6.064, 24.581], [7.995, 0.815, 22.775], [6.521, 0.812, 24.163], [7.667, 9.566, 24.592], [0.387, 4.321, 20.441], [0.026, 0.816, 22.579], [4.078, 9.636, 20.938], [10.471, 2.577, 24.53], [2.744, 0.814, 22.772], [1.525, 0.41, 18.404], [5.276, 7.806, 22.578], [7.997, 7.819, 22.782], [10.349, 10.166, 17.14], [10.015, 3.626, 18.621], [9.741, 8.487, 18.701], [5.268, 4.311, 22.57], [2.415, 2.568, 24.582], [7.138, 3.819, 19.688], [2.823, 9.53, 19.274], [6.904, 8.018, 18.819], [1.199, 2.579, 17.984], [0.027, 7.83, 22.587], [1.441, 6.065, 20.741], [7.991, 4.32, 22.77], [3.859, 6.063, 23.053], [7.662, 2.566, 24.581], [9.109, 6.069, 23.066], [1.271, 4.318, 24.159], [5.465, 4.518, 20.42], [5.274, 0.808, 22.575], [9.325, 9.51, 20.966], [5.224, 6.057, 24.532], [5.586, 7.826, 20.454], [6.859, 1.014, 19.192], [0.243, 7.845, 20.418], [2.319, 7.742, 13.393], [5.22, 2.564, 24.528], [4.095, 6.138, 20.938], [6.656, 6.158, 20.644], [1.277, 7.819, 24.17], [1.272, 0.818, 24.164], [4.707, 5.168, 18.656], [3.86, 9.565, 23.058], [7.667, 6.062, 24.59], [9.104, 2.57, 23.056], [0.067, 1.63, 16.63], [10.477, 9.577, 24.55], [3.855, 2.565, 23.052], [9.495, 0.772, 19.034], [4.3, 0.454, 18.84], [6.564, 9.639, 20.748], [8.345, 2.521, 18.923], [1.394, 2.427, 20.157], [6.517, 4.313, 24.158], [0.28, 0.808, 20.561], [9.113, 9.569, 23.07], [2.745, 7.817, 22.774], [2.862, 6.155, 19.234], [1.427, 9.619, 20.752], [9.486, 6.044, 20.652], [5.319, 0.71, 20.389], [3.816, 8.604, 14.505], [5.68, 1.995, 12.249], [3.283, 6.675, 12.082], [5.115, 6.741, 16.98], [1.621, 5.302, 16.099], [8.719, 3.949, 15.269], [6.85, 5.206, 14.671], [5.099, 4.732, 12.673], [6.514, 0.843, 16.64], [0.811, 9.495, 15.686], [7.729, 2.704, 17.0], [2.006, 1.154, 14.799], [8.137, 6.028, 18.835], [2.07, 3.467, 16.31], [2.85, 6.352, 17.065], [10.324, 5.407, 16.383], [4.7, 2.506, 20.784], [1.879, 6.084, 14.436]]}, "structure_after_r2SCAN": {"cell_angstrom": [10.5, 10.5, 30.0], "elements": "O Si O O O O O O Si Si O O O Si O O O Si O O Si O O O Si Si O Si Si Si Si O O O O O O Si Si O Si O Si O O O O O Si Si O O O Si O O O Si O O Si O Si O O Si Si O O O O O Hf O O O Hf O O O O O O O O O Hf O Hf O O O O O O O Hf O O O O O Hf O Hf O O O Hf O Hf Hf Hf O O O Hf O Hf Hf O O O Hf Hf O Hf O Hf O O Hf O O O Hf O Hf Hf Hf O Hf O O Ta O Pb O Pb Ta Pb O O Pb O O Pb Pb O O O O O", "tags": "1100001100011111010100011011000110001000100101011100010010010101011010002121112222112222121221221112211112122222121211112112212221221111121221111111111111111111111", "positions_angstrom": [[-0.093, 4.242, 12.193], [0.801, 1.181, 9.49], [7.84, 9.416, 5.875], [8.157, 5.403, 7.665], [1.144, 0.239, 6.122], [3.814, 4.537, 5.863], [6.655, 8.895, 10.55], [7.962, 1.334, 7.389], [5.002, 1.686, 6.398], [2.759, 5.348, 6.825], [5.724, 2.92, 5.652], [4.496, 0.846, 14.43], [4.344, 9.995, 9.963], [4.502, 9.995, 13.62], [7.7, 4.817, 12.255], [6.398, 7.16, 12.494], [7.448, 3.324, 9.173], [9.203, 5.162, 11.625], [1.737, 1.59, 8.244], [3.345, 9.885, 12.381], [8.158, 5.497, 6.037], [0.932, 2.723, 5.924], [3.029, 6.828, 6.244], [9.181, 5.064, 10.031], [9.765, 8.231, 11.944], [9.995, 9.21, 8.928], [9.867, 8.561, 10.383], [1.208, 3.307, 11.744], [6.322, 9.556, 6.441], [4.019, 7.942, 6.859], [8.679, 4.283, 8.715], [4.887, 5.43, 10.283], [8.416, 8.941, 12.538], [1.177, 5.092, 6.724], [6.14, 9.698, 8.059], [0.122, 8.522, 5.879], [1.458, 2.282, 12.932], [4.744, 5.787, 8.721], [5.435, 4.437, 6.106], [9.903, 0.354, 8.977], [6.456, 5.632, 13.043], [5.652, 0.36, 5.781], [0.051, 3.935, 6.502], [3.952, 1.713, 11.293], [9.838, 3.474, 7.897], [6.653, 0.945, 9.893], [8.956, 8.503, 7.915], [1.792, 0.228, 10.426], [3.318, 0.291, 10.934], [6.995, 1.879, 8.431], [4.578, 7.365, 8.296], [5.369, 8.294, 6.028], [9.338, 4.465, 5.548], [6.872, 8.656, 12.128], [8.583, 6.984, 5.637], [2.973, 9.179, 6.769], [0.634, 2.525, 10.413], [1.333, 9.26, 6.726], [5.412, 1.902, 7.943], [2.564, 4.275, 11.488], [9.041, 8.372, 6.293], [5.969, 9.75, 12.944], [1.845, 1.586, 6.624], [0.63, 8.602, 12.704], [5.596, 4.886, 7.668], [3.829, 5.305, 11.544], [5.918, 9.977, 9.589], [3.397, 1.702, 6.215], [9.516, 6.648, 12.135], [3.217, 5.222, 8.408], [0.969, 8.95, 8.282], [6.674, 5.241, 5.408], [6.188, 8.965, 23.974], [1.404, 5.689, 18.388], [10.145, 7.226, 24.347], [1.365, 8.992, 18.765], [7.708, 10.766, 19.091], [9.059, 3.71, 20.775], [2.087, 10.723, 24.395], [4.892, 10.714, 24.344], [2.405, 5.467, 22.571], [-0.314, 5.478, 22.384], [3.88, 9.076, 18.697], [7.842, 11.198, 16.976], [2.087, 7.217, 24.388], [7.661, 1.968, 22.583], [6.187, 1.966, 23.971], [7.333, 10.719, 24.4], [0.009, 5.468, 20.237], [-0.308, 1.97, 22.387], [3.72, 10.786, 20.751], [10.137, 3.73, 24.338], [2.411, 1.968, 22.579], [1.135, 1.54, 18.286], [4.942, 8.96, 22.386], [7.664, 8.972, 22.59], [9.946, 11.286, 16.991], [9.64, 4.773, 18.473], [9.404, 9.666, 18.525], [4.934, 5.464, 22.378], [2.081, 3.722, 24.389], [6.772, 4.969, 19.469], [2.477, 10.656, 19.084], [6.583, 9.162, 18.673], [0.843, 3.646, 17.83], [-0.306, 8.984, 22.395], [1.1, 7.169, 20.49], [7.658, 5.474, 22.578], [3.525, 7.217, 22.861], [7.328, 3.719, 24.389], [8.776, 7.222, 22.874], [0.937, 5.471, 23.967], [5.099, 5.643, 20.215], [4.94, 1.961, 22.383], [8.985, 10.67, 20.786], [4.89, 7.21, 24.339], [5.233, 8.96, 20.252], [6.5, 2.164, 19.066], [-0.096, 8.987, 20.216], [2.431, 7.975, 13.122], [4.886, 3.718, 24.336], [3.741, 7.294, 20.742], [6.294, 7.287, 20.428], [0.943, 8.972, 23.977], [0.938, 1.971, 23.972], [4.296, 6.214, 18.485], [3.527, 10.718, 22.866], [7.333, 7.215, 24.398], [8.771, 3.723, 22.864], [-0.335, 2.756, 16.516], [10.143, 10.73, 24.358], [3.522, 3.718, 22.86], [9.142, 1.914, 18.869], [3.948, 1.586, 18.648], [6.197, 10.783, 20.587], [7.981, 3.652, 18.73], [1.048, 3.615, 19.991], [6.183, 5.467, 23.966], [-0.058, 1.946, 20.375], [8.78, 10.723, 22.878], [2.412, 8.97, 22.582], [2.541, 7.296, 18.993], [1.089, 10.75, 20.578], [9.124, 7.213, 20.491], [4.954, 1.851, 20.206], [3.928, 8.685, 14.422], [5.976, 2.3, 11.658], [3.236, 6.776, 11.845], [4.771, 7.803, 16.598], [1.495, 6.098, 16.081], [8.727, 4.509, 15.102], [6.733, 5.546, 14.606], [4.995, 4.9, 12.672], [6.032, 1.938, 16.455], [0.582, 10.689, 15.608], [7.423, 3.715, 16.832], [2.097, 1.756, 14.889], [7.774, 7.164, 18.629], [2.002, 4.282, 16.292], [2.572, 7.496, 16.844], [10.186, 6.151, 16.071], [4.315, 3.642, 20.62], [1.966, 6.506, 14.343]]}, "run_times": ["melt and quench of 2 cells with the learned potential PET-MAD, 64 runs (163 atoms): 2,686 to 6,185 s each on 4 vCPUs (AMD EPYC).", "r²SCAN relaxation, 128 runs (163 atoms): 104 to 767 s each on 16 vCPUs (AMD EPYC, Intel Xeon).", "HSE06 single point, 4 runs (163 atoms): 394 to 766 s each on 16 vCPUs (AMD EPYC, Intel Xeon)."]}